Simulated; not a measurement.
{"formula": "La4CuAu2Sb8", "space_group": "I-42m", "property": "plasma frequency and Fermi velocity", "method": {"name": "r²SCAN+rVV10", "program": "The DFT code and BoltzTraP2 26.3.1", "known_error": "In our tests on 28 metals, its plasma frequencies missed the measured ones by 13% in the median and were mostly too high, most of all in the magnets Fe and FeSn, at 1.7 and 2.6 times the measured."}, "notes": ["BoltzTraP2 interpolated the bands from 2310 irreducible k-points. The sums over the Fermi surface are at 300 K, without spin–orbit coupling. The plasma frequency is Drude's, unscreened. All electrons are taken to have one mean free path λ, which isn't calculated. Correlations that make electrons heavier are left out."], "values": {"plasma_frequency_eV": 4.32, "rms_fermi_velocity_1e5_m_per_s": 7.18, "resistivity_times_mean_free_path_1e-16_ohm_m2": 21.4, "lowest_plasma_frequency_eV": 2.17, "highest_plasma_frequency_eV": 5.06, "resistivity_times_mean_free_path_along_best_axis_1e-16_ohm_m2": 16.6, "resistivity_times_mean_free_path_along_worst_axis_1e-16_ohm_m2": 51.0}, "structure": {"cell": {"a": 6.318, "c": 20.369}, "sites": [["La", "8i", 0.2506, 0.2506, 0.1232], ["Cu", "2a", 0, 0, 0], ["Au", "4c", 0, 0.5, 0], ["Sb", "4d", 0, 0.5, 0.25], ["Sb", "4e", 0, 0, 0.2498], ["Sb", "8i", 0.2483, 0.2483, 0.923]], "relaxed_in": "r²SCAN+rVV10", "starting_structure": "a calculated one, made by putting other elements into a structure from the Materials Project or the Crystallography Open Database and relaxing it with the learned potential PET-OMat"}, "ground_state": {"method": "r²SCAN+rVV10", "program": "dft", "energy_above_hull_meV_per_atom": 21, "magnetic_order": "none"}, "notes_on_the_results": {"notes": ["The plasma frequency is 5.06 eV in the ab plane and 2.17 along c, with a root mean square of 4.32. On their own k-mesh, these sums have 0.38 states per eV and atom at the Fermi level.", "The resistivity times λ is 16.6 × 10⁻¹⁶ Ω m² in the ab plane and 51.0 along c, with a harmonic mean of 21.4."]}, "run_times": {"this_property": ["r²SCAN+rVV10 single point with band energies, 12 runs (15 atoms, 147 k-points): from 18 s (bands at 30 k-points) to 5.3 min (bands at 1,155 k-points) on 16 vCPUs, summing to 27 min.", "BoltzTraP2, band interpolation and Boltzmann transport, 6 runs (15 atoms, 7 bands): from 4 s (30 irreducible k-points) to 43 s (2,310 irreducible k-points) on 4 vCPUs (AMD EPYC), summing to 77 s.", "Together these used 7.3 vCPU-hours."]}}